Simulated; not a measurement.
{"formula": "Ca4Ag3Al", "space_group": "Pmm2", "property": "orbital make-up of the electronic states", "method": {"name": "r²SCAN, with Löwdin's projections of the states", "program": "our DFT code", "known_error": "In our tests on 61 crystals, our DFT code and VASP agreed within 0.05 eV on a centre and 1 point on a share nine times in ten, but another choice of orbitals often changes a share by 10 to 60% of itself, and typically moves a centre by 0.1 eV, or by 0.3 for an early metal's d and 0.7 for a metal's p."}, "notes": ["Our DFT code projects the states on free atoms' orbitals, made orthogonal by Löwdin's method, and our own script averages over energy, so counts and shares are approximate.", "A shell's centre is the mean energy of the middle 80% of its filled states, over all its element's atoms, and its marks are the means around their 10% and 90% points. Its count includes its share of the bonds, so a formally empty shell has one too.", "Energies are from the Fermi level, and states are counted down to −12 eV, or −17 for Al 3p. A shell may have gaps between its marks, so its centre is a mean and needn't be a level. Weight in a distant band can pull a mark far out, and the centre too.", "Densities of states are of both spins, and are converged to about 5%, except beside narrow peaks and in dips. Those at the Fermi level are averaged over about 0.1 eV, so beside a steep edge they take in its tail.", "The rest of the states lies in shells that aren't named, such as most elements' outer s, or in no orbital, as between the atoms. Most metals' empty p shells aren't projected on, so their neighbours' counts and shares take in part of that weight.", "The empty d shell of Ca is projected on for the shares, and not for the counts.", "The d shell of Ca is wide enough to take in part of the neighbours' states, so its weight at the Fermi level can be too high."], "values": {"filled_shells": {"Ag 4d": {"electrons_per_atom": 9.9, "centre_eV": -5.14, "lower_mark_eV": -5.7, "upper_mark_eV": -4.6}, "Al 3p": {"electrons_per_atom": 3.1, "centre_eV": -1.5, "lower_mark_eV": -4.1, "upper_mark_eV": -0.2}}, "states_at_the_fermi_level_per_eV_per_atom": 0.65, "mean_states_per_eV_per_atom_in_ranges_from_the_fermi_level": {"−1.5 to 0 eV": 0.46, "−0.3 to 0 eV": 0.57, "0 to 0.3 eV": 0.71, "0 to 1.5 eV": 0.73}, "shares_at_the_fermi_level_percent": {"Ca 3d": 42, "Al 3p": 22, "Ag 4d": 2, "the rest": 34}, "states_at_the_fermi_level_per_eV_per_atom_of_its_element": {"Ca 3d": 0.55, "Ag 4d": 0.033, "Al 3p": 1.17}}, "structure": {"cell": {"a": 4.081, "b": 4.641, "c": 11.438}, "sites": [["Ca", "1a", 0, 0, 0], ["Ca", "1b", 0, 0.5, 0.2947], ["Ca", "1c", 0.5, 0, 0.5046], ["Ca", "1d", 0.5, 0.5, 0.7883], ["Ag", "1a", 0, 0, 0.7176], ["Ag", "1b", 0, 0.5, 0.5742], ["Ag", "1c", 0.5, 0, 0.2077], ["Al", "1d", 0.5, 0.5, 0.0815]], "relaxed_in": "r²SCAN", "starting_structure": "a calculated one from the Alexandria database"}, "ground_state": {"method": "r²SCAN", "program": "our DFT code", "energy_above_hull_meV_per_atom": 32, "magnetic_order": "none"}, "notes_on_the_results": {"notes": ["Within 1.5 eV of the Fermi level the density of states, per eV and atom and averaged over about 0.1 eV, is highest (0.94) at the upper end of that range. Within 1.5 eV of the Fermi level it is lowest (0.22) at the lower end of that range."]}, "run_times": {"this_property": ["Our DFT code, r²SCAN single point with density of states, 2 runs (8 atoms, 216 k-points, 1,344-point k-mesh for the density of states): 33 to 41 s each on 16 vCPUs (AMD EPYC).", "Of these, the runs added for the analysis of the shells (methods run: r²SCAN) used 11 vCPU-minutes.", "Of these, the runs added for the analysis of the Fermi level (methods run: r²SCAN) used 8.8 vCPU-minutes.", "A calculation may also rest on runs that weren't added for it."]}}